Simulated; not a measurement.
{"formula": "GaHfCl5", "space_group": "C2/c", "property": "band gap", "method": {"name": "HSE06, without phonons or spin–orbit coupling, but for the values that name the coupling", "program": "dft", "known_error": "In our tests on 31 oxides and halides of Zn, Cd, Ga, In, Ge, Sn or Sb, HSE06's gap was nearly always narrower than the measured one, by 0.55 eV on average."}, "notes": ["The change that spin–orbit coupling makes to the gap is from HSE06 made self-consistent with it.", "Coordinates of k are in the reciprocal axes of the conventional cell."], "structure": {"cell": {"a": 11.208, "b": 8.031, "c": 9.608, "beta": 113.25}, "sites": [["Ga", "4e", 0, 0.4928, 0.25], ["Hf", "4a", 0, 0, 0], ["Cl", "4e", 0, 0.0963, 0.25], ["Cl", "8f", 0.0873, 0.2728, 0.9822], ["Cl", "8f", 0.2156, 0.1081, 0.6294]], "relaxed_in": "r²SCAN+rVV10", "starting_structure": "a calculated one from the Alexandria database"}, "values": {"band_gap_eV": 3.57, "gap_type": "indirect", "valence_top_at": "zone-boundary point k = (0.5, 0.5, 0)", "conduction_bottom_at": "Γ", "least_direct_gap_eV": 3.7, "least_direct_gap_at": "Γ", "band_gap_with_spin_orbit_eV": 3.5, "least_direct_gap_with_spin_orbit_eV": 3.63}, "ground_state": {"method": "r²SCAN+rVV10", "program": "dft", "energy_above_hull_meV_per_atom": 98, "band_gap_eV": 2.88, "band_gap_with_spin_orbit_eV": 2.8, "magnetic_order": "none"}, "run_times": {"this_property": ["HSE06 single point with band energies (14 atoms, 30 k-points, bands at 5 k-points): 16 s on 16 vCPUs (AMD EPYC).", "HSE06 single point (14 atoms, 12 k-points): 14 s on 16 vCPUs (Intel Xeon).", "HSE06+SOC single point (14 atoms, 12 k-points): 94 s on 16 vCPUs (Intel Xeon).", "Together these used 33 vCPU-minutes."]}}